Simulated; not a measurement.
{"formula": "RbAg2PSeS3", "space_group": "Cm", "property": "band gap", "method": {"name": "HSE06, without phonons or spin–orbit coupling, but for the values that name the coupling", "program": "dft", "known_error": "In our tests on 80 compounds of Cu or Ag, HSE06 missed the measured gap by 0.35 eV on average, and was usually too narrow."}, "notes": ["Coordinates of k are in the reciprocal axes of the conventional cell."], "values": {"band_gap_eV": 2.04, "gap_type": "indirect", "valence_top_at": "zone-boundary point k = (1, 0, −0.5)", "conduction_bottom_at": "Γ", "least_direct_gap_eV": 2.66, "least_direct_gap_at": "zone-boundary point k = (1, 0, −0.5)", "band_gap_with_spin_orbit_eV": 2.04}, "structure": {"cell": {"a": 8.478, "b": 9.489, "c": 6.314, "beta": 130.4}, "sites": [["Rb", "2a", 0, 0, 0], ["Ag", "4b", 0.0136, 0.2546, 0.5354], ["P", "2a", 0.5256, 0, 0.0423], ["Se", "2a", 0.1959, 0, 0.652], ["S", "2a", 0.5432, 0, 0.3828], ["S", "4b", 0.1619, 0.3211, 0.0434]], "relaxed_in": "r²SCAN", "starting_structure": "a calculated one from the Open Quantum Materials Database"}, "ground_state": {"method": "r²SCAN", "program": "dft", "energy_above_hull_meV_per_atom": 6, "band_gap_eV": 1.4, "magnetic_order": "none"}, "notes_on_the_results": {"notes": ["Spin–orbit coupling doesn't change the gap in r²SCAN on this structure, and so is taken not to change HSE06's."]}, "run_times": {"this_property": ["HSE06 single point with band energies (8 atoms, 80 k-points, bands at 2 k-points): 29 s on 16 vCPUs (Intel Xeon).", "r²SCAN+SOC single point with band energies (8 atoms, 60 k-points, with a search for the band edges over many further k-points): 51 s on 16 vCPUs (AMD EPYC).", "Together these used 21 vCPU-minutes.", "Of these, the runs added for a study of the band edges with spin–orbit coupling (methods run: r²SCAN+SOC) used 14 vCPU-minutes.", "A calculation may also rest on runs that weren't added for it."]}}